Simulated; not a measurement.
{"formula": "LaCuMgS3", "space_group": "P2_1/m", "property": "refractive index and optical absorption", "method": {"name": "r²SCAN by independent particles, moved to HSE06's gap, without excitons, local fields, phonons or spin–orbit coupling", "program": "dft", "known_error": "In our tests on 54 crystals with direct gaps over 1.2 eV, it missed the refractive index measured below the gap by 3% on average, while Abbe numbers were about a quarter too high, and absorption near the edge was often only half the measured."}, "notes": ["r²SCAN misplaces the f levels of La, so the transitions from or to them are unreliable.", "The onsets share the error of HSE06's gap. In our tests on 80 compounds of Cu or Ag, HSE06 missed the measured gap by 0.35 eV on average, and was usually too narrow.", "Coordinates of k are in the reciprocal axes of the conventional cell.", "The remaining notes are on the crystal's structure and ground state.", "r²SCAN puts Cu's and Ag's filled d levels too high, so such a compound's gap is typically 0.6 to 1.1 eV too narrow, and can close."], "caution": "Some of these results are doubtful; see the notes after them.", "values": {"refractive_index_at_long_wavelengths": 2.54, "electronic_permittivity": 6.43, "refractive_index_at_589_nm": 2.77, "refractive_index_at_589_nm_by_polarisation": {"at 50° from c": 2.66, "along b": 2.79, "at 36° from a": 2.86}, "birefringence_at_long_wavelengths": 0.138, "birefringence_at_589_nm": 0.208, "abbe_number": null, "onset_of_direct_absorption_at_1_per_μm_eV": 2.15, "onset_above_band_gap_eV": 0.4, "onset_of_direct_absorption_at_10_per_μm_eV": 3.44, "direct_absorption_at_589_nm_per_μm": 0.41, "efficiency_of_an_ideal_solar_cell_0.5_μm_thick_by_direct_absorption_percent": 14.8}, "structure": {"cell": {"a": 7.75, "b": 3.856, "c": 8.383, "beta": 103.92}, "sites": [["La", "2e", 0.1933, 0.25, 0.2411], ["Cu", "2e", 0.0847, 0.25, 0.585], ["Mg", "2e", 0.662, 0.25, 0.1538], ["S", "2e", 0.1021, 0.25, 0.8639], ["S", "2e", 0.5645, 0.25, 0.8417], ["S", "2e", 0.7679, 0.25, 0.4789]], "relaxed_in": "r²SCAN", "starting_structure": "a calculated one from the Alexandria database"}, "ground_state": {"method": "r²SCAN", "program": "dft", "energy_above_hull_meV_per_atom": 38, "magnetic_order": "none"}, "notes_on_the_results": {"notes": ["Every transition is moved up by 0.66 eV, which makes the least direct gap 1.77 eV, as in HSE06. The band gap in HSE06 is 1.75 eV, and without phonons nothing is absorbed between the two.", "The transition across r²SCAN's least direct gap, at the zone-boundary point k = (0, 0, 0.5), is weak: its Kane energy 2|p|²/m is 0.05 eV, as a mean over polarisations. The first transition at that point whose mean Kane energy is 1 eV or more lies 2.18 eV higher.", "Direct absorption that is under 1 per μm, but can still matter in a thick piece, begins at the least direct gap of 1.77 eV.", "Some polarisation reaches 1 per μm at 2.11 eV, and at 2.53 eV all of them do, a spread of 0.42 eV. The first polarisation lies at 9° from a and the last at 5° from c, 72° apart. In between, the strongest absorption falls back to 1.9 per μm, at 2.34 eV.", "Up to 9 eV, the mean ε₂, smoothed, has peaks of 8.7 at 6.9 eV and 7.7 at 8.2 eV.", "Light of 589 nm lies above the direct gap, so the index there is the real part of a complex one, which we haven't tested and which can change fast with the wavelength. The mean index rises by 0.1602 from 656 to 486 nm, for an Abbe number of 11.1, which doesn't count, since the crystal absorbs at or near those wavelengths.", "Sunlight (AM1.5G) offers 21.1 mA/cm² above the band gap of 1.75 eV, of which a film 500 nm thick on a mirror, with no reflection at its front, absorbs 11.2. With only the radiative loss of a perfect absorber with that gap, a film's efficiency would be 14.8%."]}, "run_times": {"this_property": ["HSE06 single point with band energies (12 atoms, 72 k-points, bands at 3 k-points): 21 s on 16 vCPUs (AMD EPYC).", "r²SCAN single point with independent-particle optics, 2 runs (12 atoms, 72 k-points): 20 s (1 k-point for the optics, 42 empty bands) and 11 min (71 empty bands) on 4 vCPUs (AMD EPYC).", "Together these used 52 vCPU-minutes."]}}